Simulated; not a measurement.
{"formula": "BaCa2CdCl8", "space_group": "P2/m", "property": "spin–orbit splittings at the band edges", "method": {"name": "r²SCAN with spin–orbit coupling", "program": "dft", "known_error": "In our tests on 11 semiconductors with no atom heavier than tellurium, r²SCAN's split-off energies were typically 5% under the measured ones (in Carrier and Wei, arXiv:cond-mat/0403409), while its gaps are usually too narrow, and its spin splittings have had only one test against measurement (Sakano et al., arXiv:1205.3005)."}, "notes": ["The bands, and so the gap, were made self-consistent with spin–orbit coupling, with no atom moved.", "The crystal has an inversion, which with time reversal keeps every level twofold, so no band's spins are split.", "Coordinates of k are in the reciprocal axes of the conventional cell.", "The remaining notes are on the crystal's structure and ground state.", "The gap of a halide in r²SCAN+rVV10 is typically 25 to 35% too narrow, by our tests."], "values": {"r²SCAN_gap_without_the_coupling_eV": 4.72, "r²SCAN_gap_with_the_coupling_eV": 4.72, "valence_top_at": "near k = (0.14, 0.5, 0.26)", "conduction_bottom_at": "Γ", "valence_spin_splitting_meV": 0, "valence_spin_splitting_coefficient_α_eV_Å": 0, "conduction_spin_splitting_meV": 0, "conduction_spin_splitting_coefficient_α_eV_Å": 0}, "structure": {"cell": {"a": 6.304, "b": 8.474, "c": 6.448, "beta": 90.72}, "sites": [["Ba", "1a", 0, 0, 0], ["Ca", "2l", 0.5, 0.2626, 0.5], ["Cd", "1b", 0, 0.5, 0], ["Cl", "2m", 0.2691, 0, 0.6181], ["Cl", "2n", 0.2531, 0.5, 0.6616], ["Cl", "4o", 0.2495, 0.2821, 0.154]], "relaxed_in": "r²SCAN+rVV10", "starting_structure": "a calculated one from the Alexandria database"}, "ground_state": {"method": "r²SCAN+rVV10", "program": "dft", "energy_above_hull_meV_per_atom": 67, "magnetic_order": "none"}, "notes_on_the_results": {"notes": ["Without the coupling, neither edge is a threefold level that lies clear of the other bands, so no split-off energy is given."]}, "run_times": {"this_property": ["r²SCAN single point, 2 runs (12 atoms): 22 s (36 k-points) and 41 s (108 k-points) on 4 vCPUs (Intel Xeon).", "r²SCAN single point with band energies (12 atoms, 36 k-points, bands at 89 k-points): 14 s on 16 vCPUs (Intel Xeon).", "r²SCAN single point with band energies (12 atoms, 36 k-points, bands at 36 k-points): 32 s on 4 vCPUs (Intel Xeon).", "r²SCAN+SOC single point with band energies (12 atoms, 36 k-points, with a search for the band edges over many further k-points): 28 s on 16 vCPUs (Intel Xeon).", "Together these used 18 vCPU-minutes."]}}